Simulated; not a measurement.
{"formula": "Y4Ni2Pd", "space_group": "I-42d", "property": "orbital make-up of the electronic states", "method": {"name": "r²SCAN, with Löwdin's projections of the states", "program": "our DFT code", "known_error": "In our tests on 61 crystals, our DFT code and VASP agreed within 0.05 eV on a centre and 1 point on a share nine times in ten, but another choice of orbitals often changes a share by 10 to 60% of itself, and typically moves a centre by 0.1 eV, or by 0.3 for an early metal's d and 0.7 for a metal's p."}, "notes": ["Our DFT code projects the states on free atoms' orbitals, made orthogonal by Löwdin's method, and our own script averages over energy, so counts and shares are approximate.", "A shell's centre is the mean energy of the middle 80% of its filled states, over all its element's atoms, and its marks are the means around their 10% and 90% points. Its count includes its share of the bonds, so a formally empty shell has one too.", "Energies are from the Fermi level, and states are counted down to −12 eV, or −17 for Y 4d. A shell may have gaps between its marks, so its centre is a mean and needn't be a level. Weight in a distant band can pull a mark far out, and the centre too.", "Densities of states are of both spins, and are converged to about 5%, except beside narrow peaks and in dips. Those at the Fermi level are averaged over about 0.1 eV, so beside a steep edge they take in its tail.", "The rest of the states lies in shells that aren't named, such as most elements' outer s, or in no orbital, as between the atoms. Most metals' empty p shells aren't projected on, so their neighbours' counts and shares take in part of that weight.", "The d shell of Y is wide enough to take in part of the neighbours' states, so its weight in the filled states and at the Fermi level can be too high."], "structure": {"cell": {"a": 8.665, "c": 8.437}, "sites": [["Y", "16e", 0.0591, 0.1876, 0.3215], ["Ni", "8d", 0.3775, 0.25, 0.125], ["Pd", "4a", 0, 0, 0]], "relaxed_in": "r²SCAN", "starting_structure": "a calculated one from the Alexandria database"}, "values": {"filled_shells": {"Y 4d": {"electrons_per_atom": 2.1, "centre_eV": -2.04, "lower_mark_eV": -3.8, "upper_mark_eV": -0.3}, "Ni 3d": {"electrons_per_atom": 8.9, "centre_eV": -2.0, "lower_mark_eV": -2.5, "upper_mark_eV": -1.5}, "Pd 4d": {"electrons_per_atom": 9.3, "centre_eV": -3.76, "lower_mark_eV": -4.0, "upper_mark_eV": -2.9}}, "states_at_the_fermi_level_per_eV_per_atom": 0.58, "mean_states_per_eV_per_atom_in_ranges_from_the_fermi_level": {"−1.5 to 0 eV": 0.55, "−0.3 to 0 eV": 0.65, "0 to 0.3 eV": 0.9, "0 to 1.5 eV": 1.12}, "shares_at_the_fermi_level_percent": {"Y 4d": 63, "Ni 3d": 12, "Pd 4d": 3, "the rest": 22}, "states_at_the_fermi_level_per_eV_per_atom_of_its_element": {"Y 4d": 0.64, "Ni 3d": 0.24, "Pd 4d": 0.13}}, "ground_state": {"method": "r²SCAN", "program": "our DFT code", "energy_above_hull_meV_per_atom": 85, "magnetic_order": "none"}, "notes_on_the_results": {"notes": ["Within 1.5 eV of the Fermi level the density of states, per eV and atom and averaged over about 0.1 eV, is highest (1.57) at +1.05 eV. It stays above half of that from +0.08 to +1.43 eV. Within 1.5 eV of the Fermi level it is lowest (0.38) at −1.15 eV."]}, "run_times": {"this_property": ["Our DFT code, r²SCAN single point with density of states (14 atoms, 6×6×6 k-mesh, 11×11×11 k-mesh for the density of states): 55 s on 16 vCPUs (Intel Xeon)."]}}